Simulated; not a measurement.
{"formula": "RuP4", "space_group": "P-1", "property": "relaxed structure and ground state", "method": {"name": "SCAN", "program": "VASP 6.6.1", "in_general": "The crystal is relaxed with density functional theory in VASP, a plane-wave PAW code, using SCAN, a meta-GGA functional, with spin. DFT starts from a learned potential's guess (PET-MAD or PET-OMat) where that lies near the starting structure, and from the starting structure too where the guess goes far. A few collinear magnetic orders are tried wherever a moment survives, and the relaxation keeps the starting symmetry unless such an order lowers it. All this is at 0 K, for perfectly ordered crystals, without zero-point energy, spin–orbit coupling, a Hubbard U or long-range dispersion forces. VASP gives the energies, forces and stresses, and our own optimiser moves the atoms and the cell, with the stress corrected for the finite cutoff."}, "values": {"volume_Å3_per_atom": 15.44, "density_g_per_cm3": 4.84, "formation_energy_eV_per_atom": -0.529, "band_gap_eV": 1.45, "least_direct_gap_eV": 1.64, "magnetic_order": "none"}, "structure": {"cell": {"a": 4.711, "b": 7.148, "c": 7.521, "alpha": 111.16, "beta": 90.38, "gamma": 100.46}, "sites": [["Ru", "1a", 0, 0, 0], ["Ru", "2i", 0.0588, 0.6266, 0.3289], ["P", "2i", 0.1788, 0.1615, 0.7851], ["P", "2i", 0.2063, 0.7043, 0.8756], ["P", "2i", 0.2725, 0.4278, 0.4512], ["P", "2i", 0.3415, 0.9142, 0.5627], ["P", "2i", 0.3913, 0.1695, 0.2322], ["P", "2i", 0.402, 0.6319, 0.0988]], "relaxed_in": "SCAN", "starting_structure": "a measured one from the Crystallography Open Database", "before_relaxation": {"space_group": "P-1", "cell": {"a": 4.713, "b": 7.145, "c": 7.519, "alpha": 111.08, "beta": 90.35, "gamma": 100.48}, "sites": [["Ru", "1a", 0, 0, 0], ["Ru", "2i", 0.0583, 0.6206, 0.3286], ["P", "2i", 0.178, 0.1622, 0.7852], ["P", "2i", 0.2048, 0.7039, 0.8751], ["P", "2i", 0.2729, 0.4271, 0.4511], ["P", "2i", 0.3405, 0.9144, 0.563], ["P", "2i", 0.3914, 0.1679, 0.2315], ["P", "2i", 0.4021, 0.6317, 0.099]]}}, "measured": ["Measured at an unlisted temperature: a = 4.713 Å, b = 7.145 Å, c = 7.519 Å, α = 111.08°, β = 90.35° and γ = 100.48° (Braun and Jeitschko, Zeitschrift für anorganische und allgemeine Chemie 445, 157, 1978; COD 1534314). The relaxed volume is the same. In the measured cell, the relaxed fractional coordinates put every atom within 0.05 Å of its measured place."], "notes_on_the_results": {"notes": ["Relaxed RuP₄: space group P-1, 15 atoms in the primitive cell, 15.44 Å³ per atom, 4.84 g/cm³", "Neighbours: Ru1 and Ru2 have 6 P at 2.31 to 2.41 Å [RuP₆ octahedron, angles 78 to 99°]. P1, P2 and P3 have 2 P at 2.15 to 2.23 Å and 2 Ru at 2.31 to 2.41 Å. P4, P5 and P6 have 3 P at 2.15 to 2.29 Å and 1 Ru at 2.34 to 2.38 Å. The shortest Ru–Ru distance is 3.64 Å.", "Formation energy: −0.529 eV per atom, from hcp Ru (space group P6_3/mmc) and black P (space group Cmce; measured enthalpies usually start from red P or else from white P, which lies higher).", "Magnetism: no moments survive from a start with parallel spins.", "Band gap (SCAN): 1.45 eV, indirect, from a point near k = (−0.25, 0.38, 0.26) to a point near k = (−0.19, 0.06, 0.37). At their nearest, the two edges' k-points lie 0.28 Å⁻¹ apart. The least direct gap is 1.64 eV, at a point near k = (−0.22, 0.3, 0.22). Here k is in the reciprocal axes of the conventional cell."]}, "run_times": {"this_calculation": ["VASP, SCAN single point (15 atoms, 24 k-points, spin-polarised, light settings): 5.3 min on 4 vCPUs (AMD EPYC).", "VASP, SCAN single point (15 atoms, 96 k-points): 4.0 min on 16 vCPUs (Intel Xeon).", "The learned potential PET-OMat, finite-difference Hessian to precondition DFT's relaxation, 2 runs (15 atoms): 12 s each on 4 vCPUs (AMD EPYC).", "VASP, SCAN relaxation, 2 runs (15 atoms): 4.6 min (24 k-points, 4 steps) and 5.3 min (96 k-points, 3 steps) on 16 vCPUs (Intel Xeon).", "VASP, SCAN single point with band energies (15 atoms, 45 k-points, bands at 306 k-points): 16 min on 16 vCPUs (AMD EPYC).", "Together these used 8.3 vCPU-hours."]}}